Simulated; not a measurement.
{"formula": "Nb3PtN", "space_group": "Cmcm", "property": "plasma frequency and Fermi velocity", "method": {"name": "r²SCAN", "program": "The DFT code and BoltzTraP2 26.3.1", "known_error": "In our tests on 28 metals, its plasma frequencies missed the measured ones by 13% in the median and were mostly too high, most of all in the magnets Fe and FeSn, at 1.7 and 2.6 times the measured."}, "notes": ["BoltzTraP2 interpolated the bands from 1572 irreducible k-points. The sums over the Fermi surface are at 300 K, without spin–orbit coupling. The plasma frequency is Drude's, unscreened. All electrons are taken to have one mean free path λ, which isn't calculated. Correlations that make electrons heavier are left out."], "values": {"plasma_frequency_eV": 3.19, "rms_fermi_velocity_1e5_m_per_s": 2.89, "resistivity_times_mean_free_path_1e-16_ohm_m2": 15.3, "lowest_plasma_frequency_eV": 2.71, "highest_plasma_frequency_eV": 3.68, "resistivity_times_mean_free_path_along_best_axis_1e-16_ohm_m2": 11.9, "resistivity_times_mean_free_path_along_worst_axis_1e-16_ohm_m2": 20.2}, "structure": {"cell": {"a": 3.206, "b": 10.834, "c": 8.584}, "sites": [["Nb", "4c", 0, 0.0372, 0.25], ["Nb", "8f", 0, 0.3719, 0.044], ["Pt", "4c", 0, 0.7481, 0.25], ["N", "4a", 0, 0, 0]], "relaxed_in": "r²SCAN", "starting_structure": "a calculated one from the Alexandria database"}, "ground_state": {"method": "r²SCAN", "program": "dft", "energy_above_hull_meV_per_atom": 74, "magnetic_order": "none"}, "notes_on_the_results": {"notes": ["The plasma frequency is 3.68 eV along a, 3.11 along b and 2.71 along c, with a root mean square of 3.19. On their own k-mesh, these sums have 0.70 states per eV and atom at the Fermi level.", "The resistivity times λ is 11.9 × 10⁻¹⁶ Ω m² along a, 15.8 along b and 20.2 along c, with a harmonic mean of 15.3."]}, "run_times": {"this_property": ["r²SCAN single point with band energies, 8 runs (10 atoms, 288 k-points): from 8 s (bands at 258 k-points) to 15 s (bands at 786 k-points) on 16 vCPUs (AMD EPYC), summing to 97 s.", "BoltzTraP2, band interpolation and Boltzmann transport, 4 runs (10 atoms, 8 bands): from 3 s (114 irreducible k-points) to 16 s (1,572 irreducible k-points) on 4 vCPUs (Intel Xeon), summing to 28 s.", "Together these used 28 vCPU-minutes."]}}